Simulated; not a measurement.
{"formula": "Y2AuZn", "space_group": "P4/mmm", "property": "relaxed structure and formation energy", "method": {"name": "r²SCAN", "program": "our DFT code", "known_error": "On alloys and other crystals with few anions or none in our tests, it missed measured formation enthalpies by 0.05 eV per atom and volumes by 1.5% on average. Its competing phases and elements may have used any of our builds. Put on one zero, their energies agreed within 0.13 meV per atom in nine of ten, but about one magnetic run in fifty ended in another state."}, "notes": ["A learned potential took the relaxation's first steps, and DFT finished it. No distortion of lower symmetry was looked for, except any that an order of spins or orbitals brings, so the crystal may be unstable against one.", "The values with spin–orbit coupling rest on a further run, with no atom moved. All the others leave it out. In our tests on six compounds, our DFT code and VASP differed by 0.01 eV per atom on average in the coupling's effect on the formation energy.", "The hull is built from a list of measured and predicted phases of these elements, in the same method. Most of those were relaxed by a learned potential and then loosely by DFT, which in a few left the potential's cell as it was.", "In our tests the cohesive energies of 22 transition metals missed by 0.4 eV per atom on average, and a compound carries its elements' errors in proportion.", "The states at the Fermi level are averaged over about 0.1 eV.", "The formation energy is relative to hcp Y (ferromagnetic in r²SCAN, unlike the real metal; the moments lower that metal by about 40 meV per Y atom), fcc Au and hcp Zn."], "values": {"formation_energy_eV_per_atom": -0.659, "energy_above_hull_meV_per_atom": 16, "cohesive_energy_eV_per_atom": 3.94, "band_gap_eV": 0.0, "states_at_fermi_level_per_eV_per_atom": 0.58, "unenhanced_sommerfeld_coefficient_mJ_per_K2_per_mol_of_atoms": 1.38, "density_g_per_cm3": 8.02, "volume_Å3_per_atom": 22.78, "magnetic_order": "none", "formation_energy_with_spin_orbit_eV_per_atom": -0.674, "band_gap_with_spin_orbit_eV": 0.0, "states_at_fermi_level_with_spin_orbit_per_eV_per_atom": 0.57, "dimensions_of_bonding": 3, "is_polar": false, "nearest_neighbours_Å": {"Y–Zn": 3.09, "Y–Au": 3.1}, "neighbours": {"Y": "4 Zn at 3.09 Å, 4 Au at 3.10 Å and 6 Y (1 at 3.52, 1 at 3.54 and 4 at 3.59 Å)", "Au": "8 Y at 3.10 Å, 2 Zn at 3.53 Å and 4 Au at 3.59 Å", "Zn": "8 Y at 3.09 Å"}, "shortest_distances_of_other_pairs_Å": {"Zn–Zn": 3.59}, "lowest_mixture_of_other_formulas": [{"formula": "Y2Au", "space_group": "Pnma", "share_of_atoms": 0.375, "formation_energy_eV_per_atom": -0.709, "structure_is_from": "the Materials Project"}, {"formula": "YZn2", "space_group": "Imma", "share_of_atoms": 0.375, "formation_energy_eV_per_atom": -0.453, "structure_is_by_analogy": true}, {"formula": "YAu", "space_group": "Cmcm", "share_of_atoms": 0.25, "formation_energy_eV_per_atom": -0.957, "structure_is_from": "the Materials Project"}], "energy_above_that_mixture_meV_per_atom": 16}, "structure": {"cell": {"a": 3.594, "c": 7.053}, "sites": [["Y", "2g", 0, 0, 0.2507], ["Au", "1c", 0.5, 0.5, 0], ["Zn", "1d", 0.5, 0.5, 0.5]], "relaxed_in": "r²SCAN", "before_relaxation": {"source": "a calculated one from the Open Quantum Materials Database", "space_group": "P4/mmm", "cell": {"a": 3.608, "c": 7.082}, "sites": [["Y", "2g", 0, 0, 0.252], ["Au", "1c", 0.5, 0.5, 0], ["Zn", "1d", 0.5, 0.5, 0.5]]}}, "notes_on_the_results": {"notes": ["Another structure of this formula, one from the Materials Project in space group Fm-3m, lies 14 meV per atom above the crystal.", "No lower state came from starting with parallel or opposed spins."]}, "run_times": {"relaxation_and_ground_state": ["The learned potential PET-MAD, first guess at the structure, which DFT may not use (4 atoms): 10 s on 4 vCPUs (AMD EPYC).", "Our DFT code, r²SCAN single point, 11 runs: from 4 s (4 atoms, 384 k-points, light settings) to 17 s (8 atoms, 196 k-points, spin-polarised, light settings) on 4 vCPUs (AMD EPYC), summing to 91 s.", "Our DFT code, r²SCAN relaxation (4 atoms, 432 k-points, 4 steps): 9 s on 4 vCPUs (AMD EPYC).", "Our DFT code, r²SCAN relaxation (4 atoms, 2,366 k-points, 4 steps): 9 s on 16 vCPUs (AMD EPYC).", "Our DFT code, r²SCAN single point with band energies (4 atoms, 486 k-points, bands at 234 k-points): 11 s on 4 vCPUs (AMD EPYC).", "Our DFT code, r²SCAN single point with density of states (4 atoms, 1,600 k-points): 17 s on 4 vCPUs (AMD EPYC).", "Our DFT code, r²SCAN+SOC single point with density of states (4 atoms, 1,600 k-points): 14 s on 16 vCPUs (AMD EPYC).", "Together these used 15 vCPU-minutes."]}}